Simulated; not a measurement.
{"formula": "CaIr4Si3", "space_group": "P4/mmm", "property": "electric field gradients and quadrupole couplings", "method": {"name": "r²SCAN", "program": "dft", "known_error": "These runs use's own PAW data, which differ from the ground state's."}, "notes": ["The gradients are for atoms at rest. Vzz is the tensor's principal value of largest size. A coupling is the size of eQVzz/h, for the isotope's tabulated quadrupole moment Q (Stone, IAEA, INDC(NDS)-0833, 2021). A site's number counts its element's sites in the structure's order.", "Spin–orbit coupling is left out, which can move the gradients at and beside Ir. In our tests it moved some heavy elements' by next to nothing, and Bi's in Bi₂Se₃ by over half."], "caution": "Some of these results are doubtful; see the notes after them.", "structure": {"cell": {"a": 4.038, "c": 7.793}, "sites": [["Ca", "1a", 0, 0, 0], ["Ir", "4i", 0, 0.5, 0.316], ["Si", "1b", 0, 0, 0.5], ["Si", "2h", 0.5, 0.5, 0.1621]], "relaxed_in": "r²SCAN", "starting_structure": "a calculated one from the Alexandria database"}, "values": {"sites": {"Ca": {"Vzz_1e21_V_per_m2": -2.86, "asymmetry": 0.0, "isotope": "43Ca", "quadrupole_coupling_size_MHz": 2.83, "highest_NQR_line_MHz": 0.606}, "Ir": {"Vzz_1e21_V_per_m2": 7.32, "asymmetry": 0.0, "Vzz_axis": "along c", "isotope": "191Ir", "quadrupole_coupling_size_MHz": 144, "highest_NQR_line_MHz": 72.2}, "Si1": {"Vzz_1e21_V_per_m2": 0.1, "asymmetry": 0.0}, "Si2": {"Vzz_1e21_V_per_m2": 1.07, "asymmetry": 0.0}}}, "ground_state": {"method": "r²SCAN", "program": "dft", "energy_above_hull_meV_per_atom": 37, "magnetic_order": "none"}, "notes_on_the_results": {"notes": ["At Ir, a coarser mesh of k-points changes the gradient by 6%.", "By Löwdin's projections in the DFT code, Ir's d orbitals hold 8.14 electrons, and dxy + dx²−y² − (dxz + dyz)/2 − dz² is −0.12, with z along the axis of Vzz. These counts move charge from anions to cations, so they compare only between sites with like neighbours, and to about 0.03 electron. A positive imbalance makes Vzz more positive, but uneven p orbitals, which aren't counted, often outweigh it.", "The gradient at Ir is less sure than the known error says.", "At Ca, Si1 and Si2, a coarser mesh of k-points may change the gradient by up to a quarter, or by 0.04 × 10²¹ V/m² where it is small."]}, "run_times": {"this_property": ["r²SCAN single point with electric field gradients (8 atoms, 3,150 k-points): 49 s on 4 vCPUs (Intel Xeon).", "r²SCAN single point with electric field gradients on a coarser k-mesh as a check (8 atoms, 1,440 k-points): 22 s on 4 vCPUs (Intel Xeon).", "r²SCAN single point (8 atoms, 720 k-points): 16 s on 4 vCPUs (AMD EPYC).", "Together these used 5.8 vCPU-minutes."]}}